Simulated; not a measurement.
{"formula": "CrSn3Se6", "space_group": "R3", "property": "surface energy and work function", "of": {"face": "(1 0 -1 1)", "terminations": ["Sn, with Se at 0.54 Å beneath it as cut", "Se, with Sn at 0.21 Å beneath it as cut"]}, "method": {"name": "r²SCAN+rVV10 on a slab", "program": "dft", "known_error": "In our r²SCAN tests on four faces of Fe and Ni, work functions were 0.25 to 1.0 eV too low, and Fe's mean surface energy matched measurement; other magnets' are untested."}, "notes": ["The slab was started in the crystal's magnetic order, and no other was tried at the face.", "The surface stress is rough: in our test on one face of a metal, it went from 0.8 to 1.9 N/m with the mesh and the thickness.", "The moments are sizes, for each element's outermost atoms, however deep those lie. Each is within a sphere whose radius is about 0.4 of its atom's shortest bond, so a change in that bond at the face changes the value by that alone.", "The cut breaks 13.3 Sn–Se (2.71 to 3.04 Å) bonds per nm², for the two new faces together.", "The slab's two sides differ, so its energy and stress are their means, and any pair of numbers is in the order of the terminations.", "The slab is bare and stoichiometric. A learned potential (PET-OMat) chose its cut and starting positions, from which r²SCAN+rVV10 relaxed it, with its middle held. A reconstruction may have been missed, and no other thickness was tried.", "The values leave out spin–orbit coupling.", "The remaining notes are on the crystal's structure and ground state.", "Without a U, r²SCAN+rVV10 can turn an insulating sulfide or selenide with moments into a metal, as r²SCAN did GaV₄S₈ in our tests, though most such metals had no gap in HSE06 either.", "r²SCAN+rVV10 can give a metal moments that are too large, or that the real one lacks, and can choose the wrong order."], "structure": {"cell": {"a": 6.834, "c": 18.906}, "sites": [["Cr", "3a", 0, 0, 0], ["Sn", "3a", 0, 0, 0.2023], ["Sn", "3a", 0, 0, 0.4791], ["Sn", "3a", 0, 0, 0.6781], ["Se", "9b", 0.0493, 0.3426, 0.5908], ["Se", "9b", 0.0557, 0.6889, 0.7507]], "relaxed_in": "r²SCAN+rVV10", "starting_structure": "a calculated one from the Alexandria database", "slab": {"atoms": 20, "thickness_A": 11.3, "surface_cell": {"a": 6.83, "b": 7.44, "gamma": 117.4}}}, "values": {"mean_surface_energy_J_per_m2": 0.46, "work_function_eV": [4.88, 5.59], "mean_tensile_surface_stress_averaged_over_directions_N_per_m": 0.7, "outer_atoms_move_out_from_slab_middle_A": [{"Sn": -0.18}, {"Se": 0.1}], "moment_within_spheres_of_topmost_atoms_μB": [{"Cr": 2.89}, {"Cr": 2.8}], "their_moment_within_spheres_in_the_crystal_μB": [{"Cr": 2.82}, {"Cr": 2.82}]}, "ground_state": {"method": "r²SCAN+rVV10", "program": "dft", "energy_above_hull_meV_per_atom": 105, "magnetic_order": "ferromagnetic"}, "notes_on_the_results": {"notes": ["Another cut of this face gives 0.45 J/m², as the mean of its two sides."]}, "run_times": {"this_property": ["The learned potential PET-OMat, first guess at the structure, which DFT may not use (10 atoms): 35 s on 4 vCPUs (AMD EPYC).", "The learned potential PET-OMat, screening and relaxations of candidate slabs, 3 runs (at most 96 atoms): from 65 s (1 face) to 4.1 min (14 faces) on 16 vCPUs (AMD EPYC), summing to 6.5 min.", "r²SCAN+rVV10 relaxation in a fixed cell, 5 runs (spin-polarised, cell with vacuum): from 66 s (20 atoms, 36 k-points, 6 steps) to 7.8 min (40 atoms, 15 k-points, 9 steps) on 16 vCPUs, summing to 22 min.", "r²SCAN+rVV10 single point, 10 runs (spin-polarised): from 42 s (20 atoms, 64 k-points, cell with vacuum) to 8.6 min (40 atoms, 40 k-points, cell with vacuum) on 16 vCPUs, summing to 43 min.", "Together these used 19 vCPU-hours.", "These runs were for 5 cuts of its faces together."]}}